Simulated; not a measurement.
{"formula": "KScP2O7", "space_group": "P2_1/c", "property": "elastic stiffness", "method": {"name": "r²SCAN, from the stresses under strains of about 1% with the atoms relaxed, at 0 K", "program": "dft", "known_error": "In our tests of r²SCAN on semiconductors and insulators without moments, the bulk modulus was typically 6% from the measured one (167 crystals), and the shear modulus 4%, mostly too high (57)."}, "notes": ["The constants are the independent ones, in Voigt's notation, with x along a and y in the plane of a and b.", "The first three moduli are a polycrystal's, as Hill's means of Reuss's and Voigt's bounds, and they give the sound speeds and the Debye temperature. The hydrostatic bulk modulus is a single crystal's, in the limit of zero pressure. The minimum conductivity is Cahill's estimate of what vibrations alone would carry in the same solid fully disordered, at high temperature, and isn't the crystal's.", "An elastically stable crystal can still have unstable vibrations.", "The remaining notes are on the crystal's structure and ground state.", "The gap in r²SCAN is typically 20 to 30% too narrow, by our tests."], "values": {"bulk_modulus_GPa": 44.3, "shear_modulus_GPa": 32.4, "young_modulus_GPa": 78.2, "poisson_ratio": 0.21, "elastically_stable": true, "elastic_constants_GPa": {"C11": 59.9, "C12": 22.8, "C13": 20.6, "C22": 104, "C23": 21.4, "C33": 124, "C44": 20.6, "C55": 24.6, "C66": 59.2, "C15": 5.5, "C25": 6.3, "C35": -7.9, "C46": 0.4}, "density_g_per_cm3": 2.74, "hydrostatic_bulk_modulus_GPa": 42.1, "bulk_modulus_bounds_GPa": [42.1, 46.4], "shear_modulus_bounds_GPa": [29.1, 35.8], "universal_anisotropy_index": 1.2, "bulk_over_shear_modulus": 1.37, "young_moduli_along_x_y_z_GPa": [51.6, 92.8, 110], "linear_compressibilities_along_x_y_z_per_TPa": [13.1, 5.94, 4.68], "longitudinal_sound_speed_km_per_s": 5.65, "transverse_sound_speed_km_per_s": 3.44, "mean_sound_speed_km_per_s": 3.8, "debye_temperature_K": 467, "minimum_lattice_thermal_conductivity_W_per_m_K": 1.2}, "structure": {"cell": {"a": 7.455, "b": 10.42, "c": 8.399, "beta": 106.5}, "sites": [["K", "4e", 0.1753, 0.177, 0.0584], ["Sc", "4e", 0.2344, 0.5986, 0.2585], ["P", "4e", 0.1332, 0.5982, 0.8251], ["P", "4e", 0.443, 0.6395, 0.6919], ["O", "4e", 0.0073, 0.0041, 0.2208], ["O", "4e", 0.0777, 0.7307, 0.7506], ["O", "4e", 0.1428, 0.5924, 0.0058], ["O", "4e", 0.325, 0.6112, 0.5166], ["O", "4e", 0.3406, 0.5668, 0.8125], ["O", "4e", 0.3632, 0.0809, 0.7678], ["O", "4e", 0.4547, 0.7193, 0.2401]], "relaxed_in": "r²SCAN", "starting_structure": "a measured one from the Crystallography Open Database"}, "ground_state": {"method": "r²SCAN", "program": "dft", "energy_above_hull_meV_per_atom": 0, "magnetic_order": "none"}, "run_times": {"this_property": ["r²SCAN relaxation in a fixed cell for the elastic constants, 9 runs (44 atoms, 36 k-points): from 26 s (4 steps) to 2.1 min (8 steps) on 16 vCPUs, summing to 7.9 min."]}}